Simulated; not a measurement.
{"formula": "Na3AlF6", "space_group": "P2_1/c", "property": "relaxed structure and formation energy", "method": {"name": "r²SCAN", "program": "dft", "known_error": "On oxides and halides in our tests, it missed measured formation enthalpies by 0.07 eV per atom and volumes by 1% on average. Its competing phases and elements may have used any of our builds. Put on one zero, their energies agreed within 0.13 meV per atom in nine of ten, but about one magnetic run in fifty ended in another state."}, "notes": ["A learned potential took the relaxation's first steps, and DFT finished it. No distortion of lower symmetry was looked for, except any that an order of spins or orbitals brings, so the crystal may be unstable against one.", "The hull is built from a list of measured and predicted phases of these elements, in the same method. Most of those were relaxed by a learned potential and then loosely by DFT, which in a few left the potential's cell as it was.", "A label such as Na1 counts that element's sites, in the structure's order.", "The formation energy is relative to bcc Na, fcc Al and F₂ molecules.", "The gap of a halide in r²SCAN is typically 25 to 35% too narrow, by our tests."], "values": {"formation_energy_eV_per_atom": -3.403, "energy_above_hull_meV_per_atom": 0, "cohesive_energy_eV_per_atom": 4.61, "band_gap_eV": 7.98, "gap_is_direct": false, "least_direct_gap_eV": 8.04, "density_g_per_cm3": 3.02, "volume_Å3_per_atom": 11.53, "magnetic_order": "none", "dimensions_of_bonding": 3, "is_polar": false, "nearest_neighbours_Å": {"Al–F": 1.81, "Na–F": 2.21}, "neighbours": {"Na1": "6 F (2 at 2.21, 2 at 2.25 and 2 at 2.27 Å) [NaF₆ octahedron, angles 85 to 95°]", "Na2": "8 F at 2.27 to 2.83 Å [1 more F at 3.23 Å]", "Al": "6 F (4 at 1.81 and 2 at 1.82 Å) [AlF₆ octahedron]", "F1": "1 Al at 1.81 Å and 4 Na at 2.21 to 2.69 Å", "F2": "1 Al at 1.82 Å and 4 Na (3 at 2.27 to 2.50 and 1 at 2.83 Å)", "F3": "1 Al at 1.81 Å and 3 Na (1 at 2.25, 1 at 2.27 and 1 at 2.32 Å)"}, "shortest_distances_of_other_pairs_Å": {"Na–Na": 3.12, "Na–Al": 3.15}, "lowest_mixture_of_other_formulas": [{"formula": "Na5Al3F14", "space_group": "P4/mnc", "share_of_atoms": 0.733, "formation_energy_eV_per_atom": -3.521, "structure_is_from": "the Materials Project"}, {"formula": "NaF", "space_group": "Fm-3m", "share_of_atoms": 0.267, "formation_energy_eV_per_atom": -2.951, "structure_is_from": "the Materials Project"}], "energy_above_that_mixture_meV_per_atom": -34}, "measured": ["Measured at an unlisted temperature: a = 5.405 Å, b = 5.593 Å, c = 9.448 Å and β = 124.71° (Ross et al., Journal of Solid State Chemistry, 2003; COD 9012281). The relaxed volume is 1.8% smaller. In the measured cell, the relaxed fractional coordinates put every atom within 0.05 Å of its measured place.", "The measured enthalpy of formation is −3.433 eV per atom, at room temperature, taken here to be of the form with space group P2_1/c (quoted by Friedrich et al., arXiv:1811.08952, 2018).", "The measured isotropic Poisson's ratio is 0.24, at room temperature, by static loading, on coarse-grained natural samples (Pauly, Bulletin of the Geological Society of Denmark, 1985).", "The measured heat capacity is 21.74 J/(K·mol of atoms), at 298 K (assessed by Robie and Hemingway, U.S. Geological Survey Bulletin 2131, 1995).", "The measured standard entropy is 23.85 J/(K·mol of atoms), at 298 K (assessed by Robie and Hemingway, U.S. Geological Survey Bulletin 2131, 1995).", "The measured refractive index is 1.338, for visible light polarised along b (quoted by Fleischer et al., U.S. Geological Survey Bulletin 1627, 1984). In this crystal's measurements, a, b and c should be those of about 5.41, 5.59 and 9.45 Å. They haven't been renamed to suit the calculated cell, which may name its axes otherwise, as may the papers.", "A measured enthalpy of formation is usually for about 298 K, and from the elements in their standard states. It includes zero-point motion and the heat that the compound and its elements take up from 0 K, which a calculated formation energy leaves out.", "Measured: density 2900 kg/m³ (cryolite, 298 K).", "Measured: density 2.9 g/cm³ (monoclinic, 293 K).", "Measured: density 2900 kg/m³, or 2.9 g/cm³ (cryolite, 298 K).", "Measured: formation enthalpy -3.4301 eV/atom (cryolite, 298 K).", "Measured: formation enthalpy -3312 kJ/mol (298 K, Kubaschewski's thermochemical tables).", "Measured: formation enthalpy -3284 kJ/mol (cryolite, 298 K).", "Measured: volume 11.74 Å³/atom (diffraction).", "Measured: volume 11.75 Å³/atom (diffraction).", "Measured: volume 11.72 Å³/atom (diffraction)."], "structure": {"cell": {"a": 5.354, "b": 5.586, "c": 9.36, "beta": 124.57}, "sites": [["Na", "2a", 0, 0, 0], ["Na", "4e", 0.2287, 0.0583, 0.7465], ["Al", "2d", 0.5, 0, 0.5], ["F", "4e", 0.1767, 0.1748, 0.4513], ["F", "4e", 0.2687, 0.7307, 0.4333], ["F", "4e", 0.3896, 0.0479, 0.2799]], "relaxed_in": "r²SCAN", "before_relaxation": {"source": "a measured one from the Crystallography Open Database", "space_group": "P2_1/c", "cell": {"a": 5.405, "b": 5.593, "c": 9.448, "beta": 124.71}, "sites": [["Na", "2a", 0, 0, 0], ["Na", "4e", 0.2344, 0.052, 0.7482], ["Al", "2d", 0.5, 0, 0.5], ["F", "4e", 0.1785, 0.1765, 0.453], ["F", "4e", 0.2715, 0.7285, 0.4362], ["F", "4e", 0.3848, 0.0436, 0.2818]]}}, "notes_on_the_results": {"notes": ["Through its 6 F, Na1 shares faces with 2 Na, edges with 4 Na, and corners with 2 Na (Na–F–Na 108°) and 6 Al. Through its 8 F, Na2 shares faces with 1 Na and 1 Al, edges with 6 Na and 2 Al, and corners with 7 Na and 1 Al. Through its 6 F, Al shares faces with 2 Na, edges with 4 Na, and corners with 8 Na.", "Only estimates put some other structures of this formula higher, so one may still be lower. They rest partly on a stored DFT result in the DFT code's r²SCAN, and partly on structures that a learned potential relaxed, and DFT didn't. The nearest are in space groups R-3, Immm and Fm-3m, and are estimated to lie about 10, 70 and 70 meV per atom higher.", "The relaxed crystal is itself among the listed phases, one from the Materials Project, and the Materials Project or the COD lists a sample in its space group.", "No moments survive from a start with parallel spins.", "The band gap is indirect, from the zone-boundary point k = (0.5, 0, 0) to Γ. The least direct gap lies at Γ. Here k is in the reciprocal axes of the conventional cell."]}, "run_times": {"relaxation_and_ground_state": ["r²SCAN single point (20 atoms, 36 k-points, spin-polarised): 12 s on 4 vCPUs (AMD EPYC).", "r²SCAN single point (20 atoms, 168 k-points): 8 s on 16 vCPUs (AMD EPYC).", "r²SCAN relaxation (20 atoms, 36 k-points, 4 steps): 6 s on 16 vCPUs (AMD EPYC).", "r²SCAN single point with band energies (20 atoms, 36 k-points, bands at 97 k-points): 9 s on 16 vCPUs (AMD EPYC).", "r²SCAN single point with band energies (20 atoms, 36 k-points, bands at 20 k-points): 11 s on 4 vCPUs (AMD EPYC).", "Together these used 7.7 vCPU-minutes."]}}